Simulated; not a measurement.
{"fragment": "SiH2Cl2", "formula": "SiH2Cl2", "face": "CoSi(100)", "about": "Part of a network of reactions for the thermal atomic layer deposition of CoSi on itself. The slab was cut from the crystal at rev-vdW-DF2's lattice (a = 4.419 Å), and is 7.5 Å thick, with its lowest 50% of atoms held and Co and Si outermost. In rev-vdW-DF2 it had the lowest surface energy, by only 1 to 3%, of 29 endings of 6 low-index faces that aren't polar, each in its smallest cell, at chemical potentials midway between those of the film's equilibria with its two neighbouring solids. In rev-vdW-DF2's tests of this slab with Cl, CO and an adatom, a finer k-mesh than the energies' moved an energy of adsorption by up to 0.008 eV (0.5%), a wider cell (where the site was the same) by 0.005 eV (0.3%), and more held layers by 0.01 eV (0.7%), where the percentages are of those energies' mean size. The clean slab has no moment in rev-vdW-DF2, but r²SCAN+rVV10 has a magnetic state that is 20 meV an atom lower, which isn't used.", "method": "Plane-wave PAW DFT. rev-vdW-DF2 made the structures and vibrations, from starts that learned potentials proposed, and r²SCAN+rVV10, optB88-vdW and RPBE are single points on those structures. optB88-vdW is close kin to rev-vdW-DF2, so their agreement shows little, and RPBE has no dispersion, so it binds large fragments too weakly. A star marks what is adsorbed. Each fragment is alone in its cell on a clean face, where a film that grows is crowded and rough. Energies are electronic, with no zero-point energy unless they say so. The slab is Co48Si48, with its lowest 48 atoms held, in a cell of 1.17 nm² by 25 Å, with a dipole correction. Its k-mesh is 2×2 shifted for structures and 3×3 for energies, which are extrapolated from a Gaussian smearing of 0.2 eV. Each energy had a search for lower electronic states. rev-vdW-DF2's also tested for a magnet, and the other methods have spin only where it found one. Free molecules and solids were relaxed in rev-vdW-DF2 too, in cells and meshes of their own, and each method has one cutoff for them and the slab. Atoms count as bonded within 1.22 times the sum of their covalent radii plus 0.1 Å, and hollows of different stacking aren't told apart. Wavenumbers are with the slab held still, so by the reduced mass the stretch of a bond to one of its atoms is too low, by up to about half where that atom is much the lighter.", "search": "The learned potential PET-MAD relaxed 112 starts, which were made by bringing the free molecule down onto the face, and as that could put its centre on the slab, 48 more that were docked. It then tried 64 changes to the lowest. Another learned potential relaxed 144 more starts. DFT relaxed 3 of the proposed structures.", "known_errors": ["Against 9 binding energies of H, O and small molecules on Ru, Rh and Ir, derived from measurements, the mean absolute error was 0.33 eV (29% of the mean size) in rev-vdW-DF2, 0.49 (43%) in r²SCAN+rVV10, 0.33 (29%) in optB88-vdW and 0.29 (25%) in RPBE. In rev-vdW-DF2, all of them were too strong. RPBE's error is mostly that of NH₃ and two alkanes, which it binds too weakly or not at all. In rev-vdW-DF2, 7 differences between them of over 0.2 eV (0.61 on average) were 25% off, and 100% had the right sign. So rev-vdW-DF2 missed our pass mark (0.2 eV and 25%, with differences under 50% off and 85% right in sign). Trends between faces are barely tested. No measured case had a halogen, a precursor or a large ligand, or was on Mo or a compound.", "A random 75 early fragments were searched again, about three times as hard and from another seed. In rev-vdW-DF2 that found a state over 0.1 eV lower (3% of a mean formation energy) in 6 of them, by at most 0.8 eV. The larger ones among them had had about 50 to 65 starts on PET-MAD, where later ones have 112."], "first_starts_that_became_something_else_on_PET-MAD": {"SiHCl2* + H*": 21}, "adsorption_energy_eV": {"reaction": "SiH2Cl2(g) → SiH2Cl2*", "rev-vdW-DF2": -1.66, "r²SCAN+rVV10": -1.88, "optB88-vdW": -1.6, "RPBE": -0.72, "range": "1.16 eV, 79% of their mean size (0.28 eV without RPBE)", "signs": "agree"}, "formation_energy_eV": {"reaction": "2 HCl(g) + SiH4(g) → SiH2Cl2* + 2 H2(g)", "rev-vdW-DF2": -3.25, "r²SCAN+rVV10": -3.54, "optB88-vdW": -3.25, "RPBE": -2.14, "range": "1.40 eV, 46% of their mean size (0.29 eV without RPBE)", "signs": "agree"}, "desorption": {"about": "Whole, by detailed balance with an ideal gas, assuming that every collision sticks with no barrier, on 15 sites a nm². It may react sooner. The adsorbate's atoms vibrate harmonically on a rigid slab, with imaginary modes and those under 50 cm⁻¹ raised to that, which understates the entropy of what is loosely bound.", "°C": [200, 300, 400], "rev-vdW-DF2_zero_point_change_on_adsorbing_eV": -0.01, "free_energy_of_adsorption_at_10_Pa_eV": {"rev-vdW-DF2": [-0.39, -0.13, 0.12], "r²SCAN+rVV10": [-0.6, -0.35, -0.09], "optB88-vdW": [-0.33, -0.07, 0.18], "RPBE": [0.55, 0.81, 1.07]}, "log10_rate_constant_per_s": {"rev-vdW-DF2": [-0.3, 2.7, 4.7], "r²SCAN+rVV10": [-2.5, 0.8, 3.1], "optB88-vdW": [0.4, 3.2, 5.2], "RPBE": [9.8, 11.0, 11.8], "range": [12.3, 10.2, 8.7], "range_without_RPBE": [2.9, 2.4, 2.1]}}, "in_rev-vdW-DF2": {"bonded": "Si to 1 Co; H to 1 Co; Cl to 1 Co", "bonds_to_the_slab_Å": {"Si2–Co(s)": [2.21], "H4–Co(s)": [1.52], "Cl5–Co(s)": [2.35]}, "own_bonds_Å": {"Cl1–Si2": 2.1, "Si2–H3": 1.49, "Si2–H4": 1.88, "Si2–Cl5": 2.28}, "bader_charge_e": -0.24, "bader_charges_e": {"Cl1": -0.74, "Si2": 2.02, "H3": -0.63, "H4": -0.25, "Cl5": -0.64}, "work_function_eV": {"clean": 4.79, "with_it": 5.12}, "d_band_centre_of_the_bonded_atoms_when_clean_eV": -1.05, "largest_move_of_a_slab_atom_Å": 0.23, "wavenumbers_cm-1": "37 61 95 137 179 197 282 325 479 504 680 757 797 1821 2144", "poses_and_their_eV_above_it_on_the_structures_mesh": [["Si to 1 Co; H to 1 Co; Cl to 1 Co", 0.0], ["Si to 1 Co and 1 Si; H to 1 Co; Cl to 1 Co", 0.24]], "structure_Å": "Cl1 0.00 0.00 3.25; Si2 -1.40 1.07 2.10; H3 -2.05 1.98 3.08; H4 -0.21 2.37 1.46; Cl5 -3.08 -0.47 2.17; Co(s) -0.72 1.81 0.13; Co(s) -3.76 -1.19 0.04"}, "doubts": ["Some of these results are doubtful; see the notes after them."], "notes_on_the_results": {"doubts": ["In DFT 1 of its 3 starts didn't stay whole, and the lowest of those became SiHCl2* + H*, so this minimum may be a high and short-lived one, whose energy is no guide to how strongly the face binds it."]}, "run_times": ["a search for a fragment's poses with the learned potential PET-MAD (101 atoms): 979 s on 16 vCPUs (AMD EPYC).", "relaxations with a learned potential, and not DFT (101 atoms): 13 s on one shared H100.", "rev-vdW-DF2 relaxation of a slab, 4 runs (96 to 101 atoms): 26 to 121 s each on 16 vCPUs (AMD EPYC).", "rev-vdW-DF2 single point on a slab, with a search for lower electronic states, 3 runs (96 to 101 atoms): 18 to 894 s each on 16 vCPUs (AMD EPYC).", "r²SCAN+rVV10 single point on a slab, with a search for lower electronic states, 2 runs (96 to 101 atoms): 173 to 192 s each on 16 vCPUs (AMD EPYC).", "optB88-vdW single point on a slab, with a search for lower electronic states, 2 runs (96 to 101 atoms): 42 to 71 s each on 16 vCPUs (AMD EPYC).", "RPBE single point on a slab, with a search for lower electronic states, 2 runs (96 to 101 atoms): 36 to 55 s each on 16 vCPUs (AMD EPYC).", "rev-vdW-DF2 force constants of an adsorbate by finite differences in the DFT code (101 atoms): 576 s on 16 vCPUs (AMD EPYC)."]}